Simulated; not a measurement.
{"material": "amorphous Ba₀.₆In₀.₄O₁.₂ on 4H-SiC", "family": "amorphous insulators on GaN and silicon carbide", "design": {"channel": "4H-SiC", "host": "Ba", "guest": "In", "share": 0.4, "nitrogen": 0}, "what": "one periodic stack of amorphous Ba₀.₆In₀.₄O₁.₂ and 4H-SiC(0001), with two interfaces", "formula": "Ba24In16C120H24O60Si120", "method": "Quenched from the melt with the learned potential PET-MAD, and partly relaxed in r²SCAN with the channel's inner planes held. The barriers use this stack's line-up, HSE06 edges for the channel, and dielectric-dependent PBE0 edges for the vibrating glass. The channel is two mirrored halves, whose backs are capped with hydrogen and face each other across a gap.", "check_against_measurements": {"summary": "Barriers for holes were compared with 18 photoemission values from three groups, mostly of simple oxides on GaN. A change of insulator within one group's values was 0.63 eV off, against 1.03 eV for predicting no change, but among the metal oxides alone it was hardly better than predicting no change. Barriers for electrons failed the same check (1.6 eV off, no better than no change), and oxynitrides, the interface's own dipole and the other properties are unchecked.", "properties": {"barrier for holes": {"bar": "missed, with an error in a change of 0.63 eV, where 0.5 was allowed and predicting no change gives 1.03", "least_change_taken_as_resolved": "0.65 eV"}}, "failed": {"barrier for electrons": "an error in a change of 1.63 eV, against a bar of 0.50 and 1.60 for predicting no change"}}, "known_limit": "Against 12 measured cases on GaN and SiC, ten of this method's conduction edges were within about 0.8 eV, as often high as low. MgO's was about 3 eV too low, and that of an oxide of Al and Ti 1.5 eV too high. So a change in the barrier for electrons between insulators was no better than predicting none.", "caveats": ["By our own rule, a cell is partly crystallised if its cations' strongest Bragg peak is over half a perfect crystal's. Glassy ones have 0.15 to 0.4 of it, and some lie between.", "The hybrid's gaps of these glasses can miss those of real films by about 2 eV either way. Silica's is 9.9 eV against a measured 8.9 (Afanas'ev and Stesmans, 2000), and MgO's barriers on GaN are 2.3 eV for holes and 0.1 for electrons, against a measured 1.2 and 2.8 (Supardan and colleagues, 2019)."], "quench_ps": 13.8, "partly_crystallised": false, "strongest_bragg_peak_of_the_cations": 0.338, "barriers_ev": {"electrons": -0.544, "holes": 1.115}, "r2scan_gap_at_one_k_point_ev": 0.042, "largest_force_left_ev_angstrom": 0.132, "structure_from_learned_potential": {"lattice_angstrom": [[9.228, 5.328, 0.0], [-9.228, 5.328, 0.0], [0.0, 0.0, 48.713]], "sites_fractional": [["Si", 0.9992, 0.5064, 0.5633], ["Si", 0.1689, 0.8346, 0.5511], ["Si", 0.0041, 0.0053, 0.5632], ["Si", 0.1675, 0.335, 0.563], ["Si", 0.3377, 0.6698, 0.564], ["Si", 0.3323, 0.1686, 0.5621], ["Si", 0.5031, 0.5028, 0.5623], ["Si", 0.6685, 0.8356, 0.5629], ["Si", 0.4992, 0.9992, 0.5648], ["Si", 0.6664, 0.3349, 0.5632], ["Si", 0.8352, 0.6692, 0.5621], ["Si", 0.8344, 0.1697, 0.5658], ["C", 0.1704, 0.6675, 0.5487], ["C", 0.3354, 0.0033, 0.5486], ["C", 0.1676, 0.1696, 0.5488], ["C", 0.3351, 0.5024, 0.5498], ["C", 0.501, 0.8351, 0.5498], ["C", 0.5, 0.3343, 0.5493], ["C", 0.6689, 0.6689, 0.5491], ["C", 0.8358, 0.0035, 0.5503], ["C", 0.6664, 0.167, 0.5508], ["C", 0.8325, 0.5017, 0.5491], ["C", 0.0011, 0.8357, 0.5483], ["C", 0.0005, 0.3373, 0.5507], ["Si", 0.1675, 0.6649, 0.5099], ["Si", 0.3357, 0.0023, 0.5099], ["Si", 0.1665, 0.1678, 0.511], ["Si", 0.3339, 0.5005, 0.5114], ["Si", 0.5008, 0.8338, 0.5115], ["Si", 0.5, 0.3339, 0.5111], ["Si", 0.6664, 0.6665, 0.511], ["Si", 0.8337, 0.0016, 0.5118], ["Si", 0.6672, 0.1664, 0.5121], ["Si", 0.8323, 0.4992, 0.5111], ["Si", 0.9984, 0.8338, 0.5097], ["Si", 0.9991, 0.3332, 0.5119], ["C", 0.1667, 0.5, 0.4981], ["C", 0.3333, 0.8333, 0.4981], ["C", 0.1667, 1.0, 0.4981], ["C", 0.3333, 0.3333, 0.4981], ["C", 0.5, 0.6667, 0.4981], ["C", 0.5, 0.1667, 0.4981], ["C", 0.6667, 0.5, 0.4981], ["C", 0.8333, 0.8333, 0.4981], ["C", 0.6667, 1.0, 0.4981], ["C", 0.8333, 0.3333, 0.4981], ["C", 0.0, 0.6667, 0.4981], ["C", 0.0, 0.1667, 0.4981], ["Si", 0.1667, 0.5, 0.4592], ["Si", 0.3333, 0.8333, 0.4592], ["Si", 0.1667, 1.0, 0.4592], ["Si", 0.3333, 0.3333, 0.4592], ["Si", 0.5, 0.6667, 0.4592], ["Si", 0.5, 0.1667, 0.4592], ["Si", 0.6667, 0.5, 0.4592], ["Si", 0.8333, 0.8333, 0.4592], ["Si", 0.6667, 1.0, 0.4592], ["Si", 0.8333, 0.3333, 0.4592], ["Si", 0.0, 0.6667, 0.4592], ["Si", 0.0, 0.1667, 0.4592], ["C", 0.1667, 0.6667, 0.4462], ["C", 0.3333, 0.0, 0.4462], ["C", 0.1667, 0.1667, 0.4462], ["C", 0.3333, 0.5, 0.4462], ["C", 0.5, 0.8333, 0.4462], ["C", 0.5, 0.3333, 0.4462], ["C", 0.6667, 0.6667, 0.4462], ["C", 0.8333, 0.0, 0.4462], ["C", 0.6667, 0.1667, 0.4462], ["C", 0.8333, 0.5, 0.4462], ["C", 0.0, 0.8333, 0.4462], ["C", 0.0, 0.3333, 0.4462], ["Si", 0.1667, 0.6667, 0.4075], ["Si", 0.3333, 0.0, 0.4075], ["Si", 0.1667, 0.1667, 0.4075], ["Si", 0.3333, 0.5, 0.4075], ["Si", 0.5, 0.8333, 0.4075], ["Si", 0.5, 0.3333, 0.4075], ["Si", 0.6667, 0.6667, 0.4075], ["Si", 0.8333, 0.0, 0.4075], ["Si", 0.6667, 0.1667, 0.4075], ["Si", 0.8333, 0.5, 0.4075], ["Si", 0.0, 0.8333, 0.4075], ["Si", 0.0, 0.3333, 0.4075], ["C", 1.0, 0.5, 0.3947], ["C", 0.1667, 0.8333, 0.3947], ["C", 0.0, 0.0, 0.3947], ["C", 0.1667, 0.3333, 0.3947], ["C", 0.3333, 0.6667, 0.3947], ["C", 0.3333, 0.1667, 0.3947], ["C", 0.5, 0.5, 0.3947], ["C", 0.6667, 0.8333, 0.3947], ["C", 0.5, 1.0, 0.3947], ["C", 0.6667, 0.3333, 0.3947], ["C", 0.8333, 0.6667, 0.3947], ["C", 0.8333, 0.1667, 0.3947], ["Si", 1.0, 0.5, 0.3558], ["Si", 0.1667, 0.8333, 0.3558], ["Si", 0.0, 0.0, 0.3558], ["Si", 0.1667, 0.3333, 0.3558], ["Si", 0.3333, 0.6667, 0.3558], ["Si", 0.3333, 0.1667, 0.3558], ["Si", 0.5, 0.5, 0.3558], ["Si", 0.6667, 0.8333, 0.3558], ["Si", 0.5, 1.0, 0.3558], ["Si", 0.6667, 0.3333, 0.3558], ["Si", 0.8333, 0.6667, 0.3558], ["Si", 0.8333, 0.1667, 0.3558], ["C", 0.1667, 0.6667, 0.3429], ["C", 0.3333, 0.0, 0.3429], ["C", 0.1667, 0.1667, 0.3429], ["C", 0.3333, 0.5, 0.3429], ["C", 0.5, 0.8333, 0.3429], ["C", 0.5, 0.3333, 0.3429], ["C", 0.6667, 0.6667, 0.3429], ["C", 0.8333, 0.0, 0.3429], ["C", 0.6667, 0.1667, 0.3429], ["C", 0.8333, 0.5, 0.3429], ["C", 0.0, 0.8333, 0.3429], ["C", 0.0, 0.3333, 0.3429], ["H", 0.1667, 0.6667, 0.3209], ["H", 0.3333, 0.0, 0.3209], ["H", 0.1667, 0.1667, 0.3209], ["H", 0.3333, 0.5, 0.3209], ["H", 0.5, 0.8333, 0.3209], ["H", 0.5, 0.3333, 0.3209], ["H", 0.6667, 0.6667, 0.3209], ["H", 0.8333, 0.0, 0.3209], ["H", 0.6667, 0.1667, 0.3209], ["H", 0.8333, 0.5, 0.3209], ["H", 0.0, 0.8333, 0.3209], ["H", 0.0, 0.3333, 0.3209], ["Si", 0.0006, 0.498, 0.9983], ["Si", 0.1656, 0.836, 0.997], ["Si", 0.9986, 0.998, 0.9984], ["Si", 0.1697, 0.3382, 0.9991], ["Si", 0.3447, 0.6712, 0.9994], ["Si", 0.3288, 0.1715, 0.9981], ["Si", 0.5001, 0.4986, 0.0129], ["Si", 0.6689, 0.8313, 0.9998], ["Si", 0.5006, 0.9984, 0.9978], ["Si", 0.6629, 0.331, 0.998], ["Si", 0.8318, 0.6599, 0.9986], ["Si", 0.8333, 0.1665, 0.9963], ["C", 0.1708, 0.669, 0.0109], ["C", 0.3328, 0.0027, 0.0109], ["C", 0.1637, 0.1672, 0.0124], ["C", 0.3341, 0.5015, 0.0148], ["C", 0.5048, 0.8362, 0.0133], ["C", 0.4985, 0.3304, 0.0139], ["C", 0.6692, 0.6652, 0.0141], ["C", 0.8339, 0.0006, 0.0119], ["C", 0.6667, 0.1667, 0.0113], ["C", 0.8318, 0.4965, 0.0122], ["C", 0.9974, 0.83, 0.0118], ["C", 0.9999, 0.3323, 0.012], ["Si", 0.1675, 0.6679, 0.0504], ["Si", 0.3326, 0.9999, 0.0503], ["Si", 0.1651, 0.1658, 0.051], ["Si", 0.3314, 0.5003, 0.0532], ["Si", 0.5009, 0.835, 0.0514], ["Si", 0.4997, 0.3304, 0.0528], ["Si", 0.6693, 0.6685, 0.053], ["Si", 0.8336, 0.0014, 0.0507], ["Si", 0.6675, 0.1667, 0.0504], ["Si", 0.8337, 0.4991, 0.0509], ["Si", 0.0001, 0.8327, 0.0507], ["Si", 0.9989, 0.3321, 0.0507], ["C", 0.1667, 0.5, 0.0645], ["C", 0.3333, 0.8333, 0.0645], ["C", 0.1667, 1.0, 0.0645], ["C", 0.3333, 0.3333, 0.0645], ["C", 0.5, 0.6667, 0.0645], ["C", 0.5, 0.1667, 0.0645], ["C", 0.6667, 0.5, 0.0645], ["C", 0.8333, 0.8333, 0.0645], ["C", 0.6667, 1.0, 0.0645], ["C", 0.8333, 0.3333, 0.0645], ["C", 0.0, 0.6667, 0.0645], ["C", 0.0, 0.1667, 0.0645], ["Si", 0.1667, 0.5, 0.1034], ["Si", 0.3333, 0.8333, 0.1034], ["Si", 0.1667, 1.0, 0.1034], ["Si", 0.3333, 0.3333, 0.1034], ["Si", 0.5, 0.6667, 0.1034], ["Si", 0.5, 0.1667, 0.1034], ["Si", 0.6667, 0.5, 0.1034], ["Si", 0.8333, 0.8333, 0.1034], ["Si", 0.6667, 1.0, 0.1034], ["Si", 0.8333, 0.3333, 0.1034], ["Si", 0.0, 0.6667, 0.1034], ["Si", 0.0, 0.1667, 0.1034], ["C", 0.1667, 0.6667, 0.1163], ["C", 0.3333, 0.0, 0.1163], ["C", 0.1667, 0.1667, 0.1163], ["C", 0.3333, 0.5, 0.1163], ["C", 0.5, 0.8333, 0.1163], ["C", 0.5, 0.3333, 0.1163], ["C", 0.6667, 0.6667, 0.1163], ["C", 0.8333, 0.0, 0.1163], ["C", 0.6667, 0.1667, 0.1163], ["C", 0.8333, 0.5, 0.1163], ["C", 0.0, 0.8333, 0.1163], ["C", 0.0, 0.3333, 0.1163], ["Si", 0.1667, 0.6667, 0.1551], ["Si", 0.3333, 0.0, 0.1551], ["Si", 0.1667, 0.1667, 0.1551], ["Si", 0.3333, 0.5, 0.1551], ["Si", 0.5, 0.8333, 0.1551], ["Si", 0.5, 0.3333, 0.1551], ["Si", 0.6667, 0.6667, 0.1551], ["Si", 0.8333, 0.0, 0.1551], ["Si", 0.6667, 0.1667, 0.1551], ["Si", 0.8333, 0.5, 0.1551], ["Si", 0.0, 0.8333, 0.1551], ["Si", 0.0, 0.3333, 0.1551], ["C", 1.0, 0.5, 0.1679], ["C", 0.1667, 0.8333, 0.1679], ["C", 0.0, 0.0, 0.1679], ["C", 0.1667, 0.3333, 0.1679], ["C", 0.3333, 0.6667, 0.1679], ["C", 0.3333, 0.1667, 0.1679], ["C", 0.5, 0.5, 0.1679], ["C", 0.6667, 0.8333, 0.1679], ["C", 0.5, 1.0, 0.1679], ["C", 0.6667, 0.3333, 0.1679], ["C", 0.8333, 0.6667, 0.1679], ["C", 0.8333, 0.1667, 0.1679], ["Si", 1.0, 0.5, 0.2067], ["Si", 0.1667, 0.8333, 0.2067], ["Si", 0.0, 0.0, 0.2067], ["Si", 0.1667, 0.3333, 0.2067], ["Si", 0.3333, 0.6667, 0.2067], ["Si", 0.3333, 0.1667, 0.2067], ["Si", 0.5, 0.5, 0.2067], ["Si", 0.6667, 0.8333, 0.2067], ["Si", 0.5, 1.0, 0.2067], ["Si", 0.6667, 0.3333, 0.2067], ["Si", 0.8333, 0.6667, 0.2067], ["Si", 0.8333, 0.1667, 0.2067], ["C", 0.1667, 0.6667, 0.2197], ["C", 0.3333, 0.0, 0.2197], ["C", 0.1667, 0.1667, 0.2197], ["C", 0.3333, 0.5, 0.2197], ["C", 0.5, 0.8333, 0.2197], ["C", 0.5, 0.3333, 0.2197], ["C", 0.6667, 0.6667, 0.2197], ["C", 0.8333, 0.0, 0.2197], ["C", 0.6667, 0.1667, 0.2197], ["C", 0.8333, 0.5, 0.2197], ["C", 0.0, 0.8333, 0.2197], ["C", 0.0, 0.3333, 0.2197], ["H", 0.1667, 0.6667, 0.2417], ["H", 0.3333, 0.0, 0.2417], ["H", 0.1667, 0.1667, 0.2417], ["H", 0.3333, 0.5, 0.2417], ["H", 0.5, 0.8333, 0.2417], ["H", 0.5, 0.3333, 0.2417], ["H", 0.6667, 0.6667, 0.2417], ["H", 0.8333, 0.0, 0.2417], ["H", 0.6667, 0.1667, 0.2417], ["H", 0.8333, 0.5, 0.2417], ["H", 0.0, 0.8333, 0.2417], ["H", 0.0, 0.3333, 0.2417], ["O", 0.6121, 0.2144, 0.8923], ["O", 0.599, 0.8768, 0.7577], ["Ba", 0.8866, 0.6813, 0.687], ["Ba", 0.3657, 0.4778, 0.7367], ["O", 0.842, 0.6849, 0.7709], ["Ba", 0.1519, 0.7594, 0.8673], ["O", 0.1988, 0.3717, 0.967], ["O", 0.7406, 0.852, 0.8168], ["O", 0.0079, 0.8788, 0.8494], ["O", 0.5276, 0.6177, 0.9074], ["O", 0.4887, 0.0406, 0.7028], ["In", 0.4962, 0.4776, 0.6705], ["O", 0.9835, 0.6906, 0.9086], ["O", 0.011, 0.5418, 0.5951], ["In", 0.7365, 0.5255, 0.6219], ["O", 0.8338, 0.1633, 0.9628], ["O", 0.6661, 0.8302, 0.5956], ["O", 0.4156, 0.261, 0.8107], ["O", 0.8545, 0.6893, 0.5947], ["O", 0.1547, 0.2695, 0.7069], ["In", 0.2374, 0.1246, 0.7875], ["Ba", 0.5007, 0.515, 0.9523], ["O", 0.4119, 0.8183, 0.8832], ["Ba", 0.651, 0.2904, 0.7237], ["Ba", 0.3039, 0.4933, 0.8076], ["O", 0.7788, 0.5793, 0.8246], ["O", 0.44, 0.5214, 0.8513], ["O", 0.1923, 0.595, 0.7665], ["Ba", 0.6826, 0.9362, 0.7067], ["O", 0.8496, 0.277, 0.8303], ["Ba", 0.8109, 0.4053, 0.9287], ["O", 0.3333, 0.2036, 0.9658], ["O", 0.5092, 0.5047, 0.5959], ["O", 0.4981, 0.9854, 0.9648], ["O", 0.6664, 0.3439, 0.5962], ["Ba", 0.0404, 0.4104, 0.6329], ["Ba", 0.6253, 0.1601, 0.6377], ["O", 0.3321, 0.6686, 0.5969], ["O", 0.6737, 0.8019, 0.9677], ["In", 0.921, 0.8188, 0.8108], ["In", 0.0207, 0.8524, 0.7499], ["O", 0.9261, 0.969, 0.7721], ["Ba", 0.3596, 0.8743, 0.7554], ["Ba", 0.9588, 0.5177, 0.7973], ["O", 0.3265, 0.1573, 0.5949], ["O", 0.5683, 0.8675, 0.6514], ["Ba", 0.6613, 0.065, 0.8626], ["In", 0.0147, 0.3635, 0.8594], ["Ba", 0.7225, 0.6951, 0.8681], ["In", 0.9803, 0.3077, 0.7002], ["In", 0.0383, 0.1297, 0.7408], ["In", 0.9575, 0.813, 0.9398], ["Ba", 0.6435, 0.9216, 0.9311], ["Ba", 0.3926, 0.0831, 0.9311], ["Ba", 0.0551, 0.2051, 0.9326], ["O", 0.3348, 0.6705, 0.7123], ["In", 0.3669, 0.6035, 0.8814], ["O", 0.2283, 0.0701, 0.7455], ["Ba", 0.334, 0.8148, 0.6749], ["O", 0.1028, 0.8636, 0.6579], ["O", 0.6646, 0.6433, 0.6461], ["O", 0.4734, 0.9926, 0.5968], ["O", 0.2374, 0.1237, 0.8912], ["O", 0.1716, 0.33, 0.5962], ["O", 0.1334, 0.8937, 0.792], ["O", 0.9964, 0.4942, 0.9654], ["O", 0.8791, 0.9051, 0.9091], ["O", 0.138, 0.5523, 0.8368], ["Ba", 0.2351, 0.0794, 0.692], ["O", 0.6985, 0.3243, 0.7738], ["O", 0.5761, 0.4814, 0.7075], ["O", 0.1565, 0.841, 0.9632], ["O", 0.0007, 0.9937, 0.9649], ["O", 0.8613, 0.174, 0.7333], ["O", 0.3759, 0.667, 0.9674], ["O", 0.8139, 0.645, 0.9652], ["O", 0.8694, 0.1861, 0.6667], ["In", 0.6901, 0.7693, 0.7762], ["O", 0.1602, 0.2643, 0.7753], ["Ba", 0.1528, 0.8608, 0.6122], ["In", 0.6217, 0.4368, 0.7961], ["O", 0.9492, 0.931, 0.7143], ["O", 0.5315, 0.551, 0.7782], ["O", 0.937, 0.1556, 0.8752], ["Ba", 0.8003, 0.1183, 0.7876], ["Ba", 0.849, 0.9732, 0.6342], ["Ba", 0.1996, 0.6568, 0.9358], ["O", 0.1082, 0.762, 0.722], ["O", 0.8382, 0.1737, 0.5988], ["O", 0.8233, 0.4611, 0.6519], ["O", 0.3467, 0.499, 0.6453], ["Ba", 0.452, 0.2936, 0.8642], ["O", 0.1446, 0.4744, 0.8935], ["In", 0.3382, 0.3267, 0.6185], ["O", 0.6363, 0.3306, 0.9654], ["In", 0.504, 0.696, 0.6242], ["In", 0.0289, 0.0245, 0.8788], ["In", 0.1174, 0.5716, 0.7267], ["O", 0.0167, 0.9953, 0.5954], ["O", 0.4246, 0.2748, 0.6516]]}, "structure_after_r2scan": {"lattice_angstrom": [[9.228, 5.328, 0.0], [-9.228, 5.328, 0.0], [0.0, 0.0, 48.713]], "sites_fractional": [["Si", 0.9961, 0.5036, 0.5642], ["Si", 0.1669, 0.8328, 0.5519], ["Si", 0.0049, 0.0038, 0.5637], ["Si", 0.1684, 0.3327, 0.5632], ["Si", 0.3354, 0.6663, 0.5647], ["Si", 0.3317, 0.1653, 0.5617], ["Si", 0.5014, 0.5005, 0.5624], ["Si", 0.6665, 0.8333, 0.5632], ["Si", 0.4967, 0.9955, 0.5645], ["Si", 0.6644, 0.332, 0.5634], ["Si", 0.8356, 0.6703, 0.5622], ["Si", 0.8332, 0.1664, 0.5661], ["C", 0.1673, 0.6648, 0.5499], ["C", 0.3343, 0.0003, 0.5484], ["C", 0.1668, 0.1675, 0.5489], ["C", 0.3337, 0.5003, 0.55], ["C", 0.4989, 0.8315, 0.5501], ["C", 0.4989, 0.3322, 0.5495], ["C", 0.6674, 0.6669, 0.5496], ["C", 0.8347, 0.0008, 0.551], ["C", 0.6649, 0.1641, 0.5512], ["C", 0.8305, 0.4999, 0.5497], ["C", 0.0003, 0.8352, 0.5484], ["C", 0.9994, 0.3352, 0.5516], ["Si", 0.1671, 0.6648, 0.5103], ["Si", 0.3351, 0.0015, 0.5098], ["Si", 0.1665, 0.1674, 0.5109], ["Si", 0.334, 0.5004, 0.5114], ["Si", 0.5004, 0.8332, 0.5116], ["Si", 0.4999, 0.3337, 0.5111], ["Si", 0.6664, 0.6664, 0.5111], ["Si", 0.8338, 0.0011, 0.5119], ["Si", 0.667, 0.1659, 0.5121], ["Si", 0.8322, 0.4992, 0.5113], ["Si", 0.9988, 0.834, 0.5097], ["Si", 0.9992, 0.3332, 0.5122], ["C", 0.1667, 0.5, 0.4981], ["C", 0.3333, 0.8333, 0.4981], ["C", 0.1667, 1.0, 0.4981], ["C", 0.3333, 0.3333, 0.4981], ["C", 0.5, 0.6667, 0.4981], ["C", 0.5, 0.1667, 0.4981], ["C", 0.6667, 0.5, 0.4981], ["C", 0.8333, 0.8333, 0.4981], ["C", 0.6667, 1.0, 0.4981], ["C", 0.8333, 0.3333, 0.4981], ["C", 0.0, 0.6667, 0.4981], ["C", 0.0, 0.1667, 0.4981], ["Si", 0.1667, 0.5, 0.4592], ["Si", 0.3333, 0.8333, 0.4592], ["Si", 0.1667, 1.0, 0.4592], ["Si", 0.3333, 0.3333, 0.4592], ["Si", 0.5, 0.6667, 0.4592], ["Si", 0.5, 0.1667, 0.4592], ["Si", 0.6667, 0.5, 0.4592], ["Si", 0.8333, 0.8333, 0.4592], ["Si", 0.6667, 1.0, 0.4592], ["Si", 0.8333, 0.3333, 0.4592], ["Si", 0.0, 0.6667, 0.4592], ["Si", 0.0, 0.1667, 0.4592], ["C", 0.1667, 0.6667, 0.4462], ["C", 0.3333, 0.0, 0.4462], ["C", 0.1667, 0.1667, 0.4462], ["C", 0.3333, 0.5, 0.4462], ["C", 0.5, 0.8333, 0.4462], ["C", 0.5, 0.3333, 0.4462], ["C", 0.6667, 0.6667, 0.4462], ["C", 0.8333, 0.0, 0.4462], ["C", 0.6667, 0.1667, 0.4462], ["C", 0.8333, 0.5, 0.4462], ["C", 0.0, 0.8333, 0.4462], ["C", 0.0, 0.3333, 0.4462], ["Si", 0.1667, 0.6667, 0.4075], ["Si", 0.3333, 0.0, 0.4075], ["Si", 0.1667, 0.1667, 0.4075], ["Si", 0.3333, 0.5, 0.4075], ["Si", 0.5, 0.8333, 0.4075], ["Si", 0.5, 0.3333, 0.4075], ["Si", 0.6667, 0.6667, 0.4075], ["Si", 0.8333, 0.0, 0.4075], ["Si", 0.6667, 0.1667, 0.4075], ["Si", 0.8333, 0.5, 0.4075], ["Si", 0.0, 0.8333, 0.4075], ["Si", 0.0, 0.3333, 0.4075], ["C", 1.0, 0.5, 0.3947], ["C", 0.1667, 0.8333, 0.3947], ["C", 0.0, 0.0, 0.3947], ["C", 0.1667, 0.3333, 0.3947], ["C", 0.3333, 0.6667, 0.3947], ["C", 0.3333, 0.1667, 0.3947], ["C", 0.5, 0.5, 0.3947], ["C", 0.6667, 0.8333, 0.3947], ["C", 0.5, 1.0, 0.3947], ["C", 0.6667, 0.3333, 0.3947], ["C", 0.8333, 0.6667, 0.3947], ["C", 0.8333, 0.1667, 0.3947], ["Si", 1.0, 0.5, 0.3558], ["Si", 0.1667, 0.8333, 0.3558], ["Si", 0.0, 0.0, 0.3558], ["Si", 0.1667, 0.3333, 0.3558], ["Si", 0.3333, 0.6667, 0.3558], ["Si", 0.3333, 0.1667, 0.3558], ["Si", 0.5, 0.5, 0.3558], ["Si", 0.6667, 0.8333, 0.3558], ["Si", 0.5, 1.0, 0.3558], ["Si", 0.6667, 0.3333, 0.3558], ["Si", 0.8333, 0.6667, 0.3558], ["Si", 0.8333, 0.1667, 0.3558], ["C", 0.1667, 0.6667, 0.3429], ["C", 0.3333, 0.0, 0.3429], ["C", 0.1667, 0.1667, 0.3429], ["C", 0.3333, 0.5, 0.3429], ["C", 0.5, 0.8333, 0.3429], ["C", 0.5, 0.3333, 0.3429], ["C", 0.6667, 0.6667, 0.3429], ["C", 0.8333, 0.0, 0.3429], ["C", 0.6667, 0.1667, 0.3429], ["C", 0.8333, 0.5, 0.3429], ["C", 0.0, 0.8333, 0.3429], ["C", 0.0, 0.3333, 0.3429], ["H", 0.1667, 0.6667, 0.3209], ["H", 0.3333, 0.0, 0.3209], ["H", 0.1667, 0.1667, 0.3209], ["H", 0.3333, 0.5, 0.3209], ["H", 0.5, 0.8333, 0.3209], ["H", 0.5, 0.3333, 0.3209], ["H", 0.6667, 0.6667, 0.3209], ["H", 0.8333, 0.0, 0.3209], ["H", 0.6667, 0.1667, 0.3209], ["H", 0.8333, 0.5, 0.3209], ["H", 0.0, 0.8333, 0.3209], ["H", 0.0, 0.3333, 0.3209], ["Si", 0.001, 0.4995, 0.9981], ["Si", 0.1658, 0.8357, 0.9974], ["Si", 0.9999, 0.9988, 0.9984], ["Si", 0.172, 0.3399, 0.9996], ["Si", 0.3423, 0.6713, 0.9996], ["Si", 0.3319, 0.1731, 0.9982], ["Si", 0.5005, 0.4992, 0.0107], ["Si", 0.6672, 0.8318, 0.9994], ["Si", 0.5009, 0.0001, 0.9978], ["Si", 0.665, 0.333, 0.9982], ["Si", 0.8318, 0.6613, 0.9988], ["Si", 0.8337, 0.167, 0.9967], ["C", 0.1687, 0.6677, 0.0114], ["C", 0.3312, 0.0021, 0.0115], ["C", 0.1629, 0.1661, 0.0128], ["C", 0.3345, 0.502, 0.0149], ["C", 0.5025, 0.8364, 0.0134], ["C", 0.4989, 0.331, 0.014], ["C", 0.6687, 0.6659, 0.0141], ["C", 0.8326, 0.9991, 0.0121], ["C", 0.6661, 0.1661, 0.0117], ["C", 0.8324, 0.4966, 0.0125], ["C", 0.9968, 0.83, 0.0123], ["C", 0.9993, 0.3312, 0.0123], ["Si", 0.1674, 0.6678, 0.0506], ["Si", 0.3331, 0.0004, 0.0505], ["Si", 0.1657, 0.1662, 0.0512], ["Si", 0.3324, 0.5006, 0.0531], ["Si", 0.501, 0.8351, 0.0514], ["Si", 0.5001, 0.3315, 0.0527], ["Si", 0.6686, 0.6681, 0.0527], ["Si", 0.8336, 0.0011, 0.0508], ["Si", 0.6676, 0.1669, 0.0506], ["Si", 0.8339, 0.4996, 0.051], ["Si", 0.0001, 0.8329, 0.0509], ["Si", 0.9994, 0.3326, 0.0509], ["C", 0.1667, 0.5, 0.0645], ["C", 0.3333, 0.8333, 0.0645], ["C", 0.1667, 1.0, 0.0645], ["C", 0.3333, 0.3333, 0.0645], ["C", 0.5, 0.6667, 0.0645], ["C", 0.5, 0.1667, 0.0645], ["C", 0.6667, 0.5, 0.0645], ["C", 0.8333, 0.8333, 0.0645], ["C", 0.6667, 1.0, 0.0645], ["C", 0.8333, 0.3333, 0.0645], ["C", 0.0, 0.6667, 0.0645], ["C", 0.0, 0.1667, 0.0645], ["Si", 0.1667, 0.5, 0.1034], ["Si", 0.3333, 0.8333, 0.1034], ["Si", 0.1667, 1.0, 0.1034], ["Si", 0.3333, 0.3333, 0.1034], ["Si", 0.5, 0.6667, 0.1034], ["Si", 0.5, 0.1667, 0.1034], ["Si", 0.6667, 0.5, 0.1034], ["Si", 0.8333, 0.8333, 0.1034], ["Si", 0.6667, 1.0, 0.1034], ["Si", 0.8333, 0.3333, 0.1034], ["Si", 0.0, 0.6667, 0.1034], ["Si", 0.0, 0.1667, 0.1034], ["C", 0.1667, 0.6667, 0.1163], ["C", 0.3333, 0.0, 0.1163], ["C", 0.1667, 0.1667, 0.1163], ["C", 0.3333, 0.5, 0.1163], ["C", 0.5, 0.8333, 0.1163], ["C", 0.5, 0.3333, 0.1163], ["C", 0.6667, 0.6667, 0.1163], ["C", 0.8333, 0.0, 0.1163], ["C", 0.6667, 0.1667, 0.1163], ["C", 0.8333, 0.5, 0.1163], ["C", 0.0, 0.8333, 0.1163], ["C", 0.0, 0.3333, 0.1163], ["Si", 0.1667, 0.6667, 0.1551], ["Si", 0.3333, 0.0, 0.1551], ["Si", 0.1667, 0.1667, 0.1551], ["Si", 0.3333, 0.5, 0.1551], ["Si", 0.5, 0.8333, 0.1551], ["Si", 0.5, 0.3333, 0.1551], ["Si", 0.6667, 0.6667, 0.1551], ["Si", 0.8333, 0.0, 0.1551], ["Si", 0.6667, 0.1667, 0.1551], ["Si", 0.8333, 0.5, 0.1551], ["Si", 0.0, 0.8333, 0.1551], ["Si", 0.0, 0.3333, 0.1551], ["C", 1.0, 0.5, 0.1679], ["C", 0.1667, 0.8333, 0.1679], ["C", 0.0, 0.0, 0.1679], ["C", 0.1667, 0.3333, 0.1679], ["C", 0.3333, 0.6667, 0.1679], ["C", 0.3333, 0.1667, 0.1679], ["C", 0.5, 0.5, 0.1679], ["C", 0.6667, 0.8333, 0.1679], ["C", 0.5, 1.0, 0.1679], ["C", 0.6667, 0.3333, 0.1679], ["C", 0.8333, 0.6667, 0.1679], ["C", 0.8333, 0.1667, 0.1679], ["Si", 1.0, 0.5, 0.2067], ["Si", 0.1667, 0.8333, 0.2067], ["Si", 0.0, 0.0, 0.2067], ["Si", 0.1667, 0.3333, 0.2067], ["Si", 0.3333, 0.6667, 0.2067], ["Si", 0.3333, 0.1667, 0.2067], ["Si", 0.5, 0.5, 0.2067], ["Si", 0.6667, 0.8333, 0.2067], ["Si", 0.5, 1.0, 0.2067], ["Si", 0.6667, 0.3333, 0.2067], ["Si", 0.8333, 0.6667, 0.2067], ["Si", 0.8333, 0.1667, 0.2067], ["C", 0.1667, 0.6667, 0.2197], ["C", 0.3333, 0.0, 0.2197], ["C", 0.1667, 0.1667, 0.2197], ["C", 0.3333, 0.5, 0.2197], ["C", 0.5, 0.8333, 0.2197], ["C", 0.5, 0.3333, 0.2197], ["C", 0.6667, 0.6667, 0.2197], ["C", 0.8333, 0.0, 0.2197], ["C", 0.6667, 0.1667, 0.2197], ["C", 0.8333, 0.5, 0.2197], ["C", 0.0, 0.8333, 0.2197], ["C", 0.0, 0.3333, 0.2197], ["H", 0.1667, 0.6667, 0.2417], ["H", 0.3333, 0.0, 0.2417], ["H", 0.1667, 0.1667, 0.2417], ["H", 0.3333, 0.5, 0.2417], ["H", 0.5, 0.8333, 0.2417], ["H", 0.5, 0.3333, 0.2417], ["H", 0.6667, 0.6667, 0.2417], ["H", 0.8333, 0.0, 0.2417], ["H", 0.6667, 0.1667, 0.2417], ["H", 0.8333, 0.5, 0.2417], ["H", 0.0, 0.8333, 0.2417], ["H", 0.0, 0.3333, 0.2417], ["O", 0.5797, 0.2125, 0.8946], ["O", 0.5838, 0.8448, 0.7586], ["Ba", 0.8852, 0.6596, 0.6855], ["Ba", 0.3655, 0.4469, 0.7317], ["O", 0.8199, 0.6836, 0.7788], ["Ba", 0.1448, 0.7945, 0.8637], ["O", 0.2013, 0.3697, 0.9677], ["O", 0.7056, 0.8312, 0.8169], ["O", 0.9414, 0.8536, 0.8527], ["O", 0.4682, 0.5777, 0.9036], ["O", 0.4632, 0.9982, 0.7067], ["In", 0.5201, 0.4516, 0.6674], ["O", 0.0018, 0.702, 0.91], ["O", 0.9942, 0.5286, 0.5969], ["In", 0.7809, 0.5204, 0.62], ["O", 0.8317, 0.161, 0.9637], ["O", 0.6602, 0.8251, 0.5962], ["O", 0.3612, 0.2022, 0.8163], ["O", 0.8593, 0.6953, 0.5951], ["O", 0.1391, 0.2323, 0.7048], ["In", 0.2089, 0.0866, 0.7868], ["Ba", 0.492, 0.5217, 0.9493], ["O", 0.3912, 0.8175, 0.8833], ["Ba", 0.6418, 0.2529, 0.7254], ["Ba", 0.2375, 0.4463, 0.8042], ["O", 0.6782, 0.4714, 0.8339], ["O", 0.387, 0.5043, 0.8469], ["O", 0.1231, 0.5491, 0.7712], ["Ba", 0.6718, 0.9097, 0.7061], ["O", 0.8686, 0.2585, 0.8288], ["Ba", 0.8058, 0.4082, 0.9275], ["O", 0.3347, 0.2028, 0.9661], ["O", 0.5028, 0.499, 0.5962], ["O", 0.4935, 0.9887, 0.965], ["O", 0.6614, 0.335, 0.5967], ["Ba", 0.0332, 0.3807, 0.6313], ["Ba", 0.6213, 0.1412, 0.6358], ["O", 0.3267, 0.6596, 0.598], ["O", 0.6655, 0.8041, 0.9673], ["In", 0.913, 0.8488, 0.8113], ["In", 0.9895, 0.8159, 0.7515], ["O", 0.9607, 0.9935, 0.7785], ["Ba", 0.3353, 0.8405, 0.7534], ["Ba", 0.9149, 0.5076, 0.805], ["O", 0.3277, 0.1481, 0.5947], ["O", 0.5588, 0.8295, 0.6536], ["Ba", 0.6233, 0.0769, 0.8606], ["In", 0.9942, 0.346, 0.863], ["Ba", 0.6639, 0.6652, 0.8629], ["In", 0.9687, 0.2794, 0.6986], ["In", 0.0282, 0.1068, 0.7396], ["In", 0.9546, 0.812, 0.9396], ["Ba", 0.6428, 0.9341, 0.9296], ["Ba", 0.368, 0.0665, 0.9303], ["Ba", 0.0546, 0.2094, 0.9326], ["O", 0.3057, 0.6416, 0.7185], ["In", 0.3192, 0.5953, 0.876], ["O", 0.2036, 0.0053, 0.7471], ["Ba", 0.3179, 0.7587, 0.6746], ["O", 0.1225, 0.8396, 0.6602], ["O", 0.6836, 0.6222, 0.6453], ["O", 0.4663, 0.9812, 0.5968], ["O", 0.1825, 0.0995, 0.8935], ["O", 0.1748, 0.3244, 0.5965], ["O", 0.1178, 0.8693, 0.8028], ["O", 0.9947, 0.4925, 0.9654], ["O", 0.8395, 0.8741, 0.9125], ["O", 0.122, 0.5529, 0.845], ["Ba", 0.2453, 0.0572, 0.6922], ["O", 0.6554, 0.2781, 0.7771], ["O", 0.5799, 0.4451, 0.7065], ["O", 0.1553, 0.8379, 0.9642], ["O", 0.0021, 0.9937, 0.9653], ["O", 0.8502, 0.1502, 0.7339], ["O", 0.3674, 0.6657, 0.9676], ["O", 0.8124, 0.6464, 0.9658], ["O", 0.8526, 0.1495, 0.667], ["In", 0.635, 0.7144, 0.7802], ["O", 0.1902, 0.2555, 0.7671], ["Ba", 0.1707, 0.8674, 0.6123], ["In", 0.5563, 0.3686, 0.7999], ["O", 0.9168, 0.8963, 0.719], ["O", 0.4867, 0.4989, 0.7801], ["O", 0.8757, 0.1367, 0.883], ["Ba", 0.7705, 0.091, 0.7861], ["Ba", 0.8432, 0.9481, 0.6333], ["Ba", 0.1982, 0.6559, 0.9335], ["O", 0.0546, 0.7029, 0.7263], ["O", 0.8339, 0.1657, 0.5994], ["O", 0.8304, 0.4383, 0.6532], ["O", 0.3574, 0.4804, 0.6474], ["Ba", 0.4068, 0.294, 0.8672], ["O", 0.1209, 0.4393, 0.8974], ["In", 0.3403, 0.314, 0.6181], ["O", 0.6409, 0.3332, 0.9659], ["In", 0.5019, 0.6719, 0.6229], ["In", 0.9704, 0.0034, 0.8814], ["In", 0.084, 0.5254, 0.73], ["O", 0.022, 0.9961, 0.5962], ["O", 0.4172, 0.2422, 0.6513]]}, "definitions": "The barrier for holes is the channel's valence edge less the insulator's, and that for electrons is the insulator's conduction edge less the channel's. By our own rule, the glass's valence edge passes over one filled level for every 20 anions, which in oxides usually puts it 0.2 to 0.7 eV under the highest, and with nitrogen can put it further. Its conduction edge passes over up to as many empty levels that are spread over fewer than ten atoms.", "run_times": ["r²SCAN and HSE06 on the channel's crystal (8 atoms): 8 s on 16 vCPUs (Intel Xeon).", "melt, quench and vibrations of the glass with PET-MAD, 6 runs (99 atoms): 694 to 1,998 s each on 4 vCPUs (AMD EPYC, Intel Xeon).", "r²SCAN relaxation of the glass in the DFT code, 6 runs (99 atoms): 405 to 1,136 s each on 16 vCPUs (Intel Xeon).", "levels of the glass in the DFT code, once with HSE06 and twice with dielectric-dependent PBE0, 6 runs (99 atoms): 442 to 890 s each on 16 vCPUs (Intel Xeon).", "melt and quench of the insulator on the channel with PET-MAD, 10 runs (268 atoms): 1,232 to 2,537 s each on 16 vCPUs (AMD EPYC).", "r²SCAN relaxation of the stack in the DFT code, 10 runs (364 atoms): 293 to 583 s each on 16 vCPUs (Intel Xeon)."]}